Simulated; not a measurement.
{"formula": "Mg5In6Bi", "space_group": "Immm", "property": "electric field gradients and quadrupole couplings", "method": {"name": "r²SCAN", "program": "dft", "known_error": "In our tests on 74 crystals, 83 quadrupole couplings of various elements lay typically 10% from the measured ones, and within 25% four times in five, though small ones can be far off."}, "notes": ["The gradients are for atoms at rest. Vzz is the tensor's principal value of largest size. A coupling is the size of eQVzz/h, for the isotope's tabulated quadrupole moment Q (Stone, IAEA, INDC(NDS)-0833, 2021, and for Bi arXiv:2503.19488). A site's number counts its element's sites in the structure's order. The gradients are calculated with harder PAW data than usual, which can change the gradients at elements other than Bi by about a tenth.", "Spin–orbit coupling is left out, which can move the gradients at and beside In and Bi. In our tests it moved some heavy elements' by next to nothing, and Bi's in Bi₂Se₃ by over half."], "caution": "Some of these results are doubtful; see the notes after them.", "structure": {"cell": {"a": 4.638, "b": 9.054, "c": 13.69}, "sites": [["Mg", "2a", 0, 0, 0], ["Mg", "4i", 0, 0, 0.342], ["Mg", "4j", 0.5, 0, 0.1747], ["In", "4h", 0, 0.2743, 0.5], ["In", "8l", 0, 0.2363, 0.1717], ["Bi", "2d", 0.5, 0, 0.5]], "relaxed_in": "r²SCAN", "starting_structure": "a calculated one from the Alexandria database"}, "values": {"sites": {"Mg1": {"Vzz_1e21_V_per_m2": 0.12, "asymmetry": 0.56, "isotope": "25Mg", "quadrupole_coupling_size_MHz": 0.579, "highest_NQR_line_MHz": 0.165}, "Mg2": {"Vzz_1e21_V_per_m2": -0.24, "asymmetry": 0.54, "isotope": "25Mg", "quadrupole_coupling_size_MHz": 1.14, "highest_NQR_line_MHz": 0.325}, "Mg3": {"Vzz_1e21_V_per_m2": 0.19, "asymmetry": 0.37, "isotope": "25Mg", "quadrupole_coupling_size_MHz": 0.933, "highest_NQR_line_MHz": 0.273}, "In1": {"Vzz_1e21_V_per_m2": 3.07, "asymmetry": 0.02, "isotope": "115In", "quadrupole_coupling_size_MHz": 57.3, "highest_NQR_line_MHz": 9.54}, "In2": {"Vzz_1e21_V_per_m2": -4.62, "asymmetry": 0.81, "isotope": "115In", "quadrupole_coupling_size_MHz": 86.2, "highest_NQR_line_MHz": 13.6}, "Bi": {"Vzz_1e21_V_per_m2": 27.7, "asymmetry": 0.01, "Vzz_axis": "along b", "isotope": "209Bi", "quadrupole_coupling_size_MHz": 283, "highest_NQR_line_MHz": 47.1}}}, "ground_state": {"method": "r²SCAN", "program": "dft", "energy_above_hull_meV_per_atom": 75, "magnetic_order": "none"}, "notes_on_the_results": {"notes": ["At Bi, a coarser mesh of k-points changes the gradient by 12%.", "By Löwdin's projections, Bi's p orbital along the axis of Vzz holds 0.95 electrons, and the two across it 1.21 each on average. These counts move charge from anions to cations, so they compare only between sites with like neighbours, and to about 0.03 electron. In our tests such counts followed large changes of a gradient, but not always those of about 10%.", "At Mg1, Mg2, Mg3, In1 and In2, a coarser mesh of k-points may change the gradient by up to a quarter, or by 0.04 × 10²¹ V/m² where it is small.", "Where the asymmetry is near 1, Vzz's sign and axis say little."]}, "run_times": {"this_property": ["r²SCAN single point with electric field gradients, 2 runs (12 atoms, 800 eV cutoff): 23 s (324 k-points) and 37 s (675 k-points) on 16 vCPUs (AMD EPYC).", "r²SCAN single point (12 atoms, 324 k-points): 13 s on 16 vCPUs (AMD EPYC).", "Together these used 19 vCPU-minutes."]}}